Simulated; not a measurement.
{"material": "amorphous SiO₂/largely crystalline HfO₂ with an oxide layer of 75% Be and 25% Ta", "family": "dipole layers between amorphous silica and largely crystalline hafnia", "design": {"dopant": "Be", "codopant": "Ta", "share": 25}, "added_cations_1e14_per_cm2": {"Be": 5.44, "Ta": 1.81}, "method": "Learned potentials made this structure. NEP89 quenched the two films, and PET-MAD relaxed them, and then, with every mass set to 25 u, melted the middle of the stack at 5000 K, held it at 3200 K for 4.5 ps, cooled it to 1400 K in 9 ps and then to 100 K, and relaxed it. r²SCAN at 500 eV (PAW, Γ point, dipole correction) then relaxed it for up to 12 steps, towards 0.12 eV/Å. Atoms tagged 0 stayed where the potentials put them, and those tagged 2 moved as one body. The undoped stacks' and crystalline oxides' values were calculated beforehand in the DFT code, with the same PAW files. A threshold shift is the vacuum step of a blank, which is the same stack with a layer of HfO₂, less this stack's.", "check_against_measurements": "This method missed its check: for six elements, differences between mean shifts were 0.32 V off, where 0.25 was allowed and predicting no change gives 0.44. That supports a large change's direction, and not its size. The other quantities are unchecked. No measured shift was compared for Be.", "limits": "There is no silicon channel, gate metal or fixed charge, and the layer was put at the interface by hand. The potentials have no explicit long-range electrostatics. PET-MAD's energies favour large dipoles more than r²SCAN's do, so it probably exaggerates differences between layers. The slab's free faces can set its gap. The melt's height is fixed by an assumed volume for each oxide, which the added thickness mostly repeats.", "note": "This is one small glass. Its step scatters from glass to glass by 0.6 to 1.2 V, depending on the layer, so only the mean of many is a prediction. A state's shares are as the DFT code divides it among the atoms, and another division would give other shares.", "zero_of_the_shifts": "The blank only adds HfO₂ to HfO₂, which should shift nothing, yet its vacuum step lies 0.26 ± 0.05 V from that of the stack with no layer, for an unknown cause. So the zero of these shifts is unsure by about that much, and those from the blank were mostly more negative than the measured ones.", "threshold_shift_of_all_cells_V": {"mean": 0.172, "standard_error": 0.075, "cells": 128, "mean_from_the_stack_with_no_layer": 0.437}, "r2SCAN": {"vacuum_step_hafnia_less_silica_eV": -1.074, "slab_gap_eV": 3.898, "highest_filled_state_shares": {"O": 0.95, "Si": 0.0, "Hf": 0.04, "Ta": 0.0, "Be": 0.01}, "lowest_empty_state_shares": {"O": 0.34, "Si": 0.01, "Hf": 0.08, "Ta": 0.57, "Be": 0.0}, "threshold_shift_V": -0.748, "largest_force_left_eV_per_angstrom": 0.083, "dopants": {"Be": {"effective_coordination_number": 3.25, "oxygen_bond_angstrom": 1.566, "share_of_its_oxygens_on_Si": 0.41, "share_of_its_oxygens_on_Hf": 0.76}, "Ta": {"effective_coordination_number": 3.92, "oxygen_bond_angstrom": 1.868, "share_of_its_oxygens_on_Si": 0.25, "share_of_its_oxygens_on_Hf": 0.62}}, "Si_O_Si_bridges": 42, "oxygens_on_one_Si": 12, "O_O_bonds": 0}, "structure_from_the_learned_potentials": {"cell_angstrom": [10.5, 10.5, 28.0], "elements": "O O Si O O O O O O Si Si Si Si O O Si O Si O O O Si Si O O Si O O Si O O O O Si O Si Si O O Si O O O O O O O O Si O O O Si O O O O Si Si Si Si O Si Si O O O O O Si O O Hf O O Hf O Hf Hf O O O Hf Hf O O Hf O Hf O Hf O O O Hf O Hf O O O O O Hf O O O O O O O O O O O O O O O O Hf O O Hf Hf O O O Hf O O Hf Hf O O O Hf O O Hf Hf O Hf Hf Hf O O O O Ta Be O O Be Ta Be Be O Be O O Be O O", "tags": "1100100101001000111011101110101010011110011010010110010101100001001110102121212121212111222222121111122122221112111121111112112222112222122121221111111111111111111", "positions_angstrom": [[1.48, 4.126, 12.063], [4.554, 8.611, 9.879], [0.344, 5.976, 6.181], [9.718, 9.804, 5.37], [3.682, 4.072, 10.205], [4.152, 6.838, 7.868], [7.251, 0.693, 5.254], [7.112, 3.562, 14.64], [0.529, 8.757, 7.488], [6.272, 0.874, 10.851], [0.458, 9.596, 8.86], [3.5, 6.407, 6.441], [4.626, 7.539, 11.098], [6.832, 5.11, 6.731], [0.654, 3.058, 7.913], [5.507, 4.121, 6.6], [6.868, 10.358, 9.74], [9.851, 8.235, 11.247], [7.846, 5.687, 9.108], [6.113, 8.684, 7.874], [1.848, 2.263, 10.189], [5.086, 3.387, 9.695], [7.01, 5.496, 10.499], [4.323, 5.068, 5.984], [0.705, 8.718, 12.061], [2.151, 8.778, 11.33], [3.02, 7.342, 11.37], [5.189, 3.599, 8.108], [0.588, 2.095, 9.206], [5.562, 2.706, 5.728], [6.432, 5.973, 13.921], [8.28, 10.356, 7.457], [6.374, 4.02, 10.44], [6.818, 10.139, 8.14], [4.544, 0.043, 5.338], [2.602, 3.314, 11.158], [3.952, 2.849, 13.792], [5.279, 8.19, 12.475], [9.748, 9.058, 9.823], [5.759, 1.071, 5.891], [3.595, 9.379, 7.488], [2.449, 2.97, 14.524], [5.183, 1.824, 10.113], [9.48, 6.137, 7.111], [9.08, 3.339, 12.532], [8.721, 3.647, 7.461], [3.735, 7.748, 5.479], [1.797, 9.246, 9.801], [0.486, 8.895, 5.854], [9.758, 2.412, 10.094], [7.927, 5.728, 11.814], [1.92, 6.02, 6.659], [4.563, 8.34, 8.292], [7.533, 1.703, 11.417], [1.916, 9.595, 5.409], [5.667, 6.419, 10.638], [0.292, 7.362, 5.285], [4.6, 9.667, 12.901], [5.995, 4.722, 14.858], [8.717, 0.44, 5.986], [3.476, 9.358, 5.86], [0.119, 4.393, 5.702], [10.071, 3.192, 6.696], [9.121, 1.986, 11.523], [9.642, 1.796, 5.984], [0.574, 0.648, 8.484], [5.904, 0.679, 16.488], [3.137, 9.77, 12.191], [4.588, 4.293, 14.154], [8.234, 5.179, 7.598], [8.43, 8.436, 12.051], [5.866, 0.78, 7.487], [6.651, 5.946, 21.219], [4.547, 9.689, 14.532], [4.902, 7.059, 20.928], [4.789, 4.61, 18.342], [6.65, 4.573, 22.692], [5.144, 1.482, 18.335], [1.404, 3.282, 22.32], [6.584, 8.445, 18.593], [3.153, 4.573, 22.69], [6.168, 3.184, 18.908], [8.402, 8.532, 22.315], [1.516, 10.491, 18.497], [1.405, 9.787, 20.733], [3.061, 9.001, 18.305], [8.328, 9.657, 18.637], [3.616, 6.214, 19.034], [3.151, 5.946, 21.217], [3.152, 9.823, 22.691], [10.152, 0.699, 21.215], [10.152, 4.575, 22.692], [3.152, 2.132, 22.746], [6.652, 7.382, 22.744], [3.272, 8.982, 16.169], [1.404, 4.537, 20.736], [9.93, 5.272, 12.453], [1.24, 1.803, 17.742], [5.612, 0.181, 12.153], [9.727, 9.558, 14.378], [0.488, 4.824, 14.212], [8.4, 4.537, 20.737], [8.402, 3.282, 22.319], [2.949, 3.684, 18.548], [10.152, 2.134, 22.744], [3.151, 7.382, 22.742], [4.902, 1.811, 20.929], [10.152, 7.385, 22.743], [8.909, 7.936, 17.733], [8.439, 1.438, 14.274], [6.747, 0.538, 19.093], [8.4, 9.787, 20.731], [1.233, 4.222, 16.685], [7.389, 7.972, 15.26], [2.119, 8.055, 14.896], [3.361, 0.875, 19.134], [8.402, 7.062, 20.928], [9.749, 3.103, 18.984], [4.587, 2.948, 16.963], [4.601, 7.988, 18.924], [5.8, 5.268, 16.413], [8.377, 5.526, 17.281], [0.252, 8.333, 15.456], [6.652, 0.696, 21.219], [1.141, 9.462, 16.815], [6.443, 5.83, 18.991], [10.151, 9.825, 22.685], [1.403, 8.532, 22.316], [4.902, 9.784, 20.734], [1.404, 1.814, 20.928], [7.01, 7.05, 17.116], [8.072, 4.07, 18.629], [4.903, 4.535, 20.734], [6.653, 2.132, 22.745], [6.653, 9.823, 22.69], [4.903, 8.53, 22.318], [10.112, 0.07, 19.145], [8.402, 1.813, 20.928], [3.152, 0.696, 21.22], [0.901, 4.045, 18.717], [1.402, 7.062, 20.927], [2.61, 2.641, 16.642], [10.151, 5.947, 21.22], [4.903, 3.281, 22.317], [3.356, 0.589, 16.335], [10.25, 6.645, 11.082], [4.824, 7.781, 16.897], [9.91, 0.818, 12.24], [7.642, 7.359, 13.521], [0.554, 5.214, 15.726], [3.549, 2.599, 12.255], [4.87, 1.709, 14.329], [9.45, 0.302, 13.602], [7.632, 1.349, 16.024], [8.107, 2.888, 13.729], [1.532, 3.905, 13.652], [10.308, 5.761, 19.014], [4.682, 0.632, 15.365], [9.308, 6.631, 13.84], [0.086, 6.527, 16.351], [9.677, 6.478, 17.68], [7.986, 2.758, 17.061], [8.585, 0.053, 16.843]]}, "structure_after_r2SCAN": {"cell_angstrom": [10.5, 10.5, 28.0], "elements": "O O Si O O O O O O Si Si Si Si O O Si O Si O O O Si Si O O Si O O Si O O O O Si O Si Si O O Si O O O O O O O O Si O O O Si O O O O Si Si Si Si O Si Si O O O O O Si O O Hf O O Hf O Hf Hf O O O Hf Hf O O Hf O Hf O Hf O O O Hf O Hf O O O O O Hf O O O O O O O O O O O O O O O O Hf O O Hf Hf O O O Hf O O Hf Hf O O O Hf O O Hf Hf O Hf Hf Hf O O O O Ta Be O O Be Ta Be Be O Be O O Be O O", "tags": "1100100101001000111011101110101010011110011010010110010101100001001110102121212121212111222222121111122122221112111121111112112222112222122121221111111111111111111", "positions_angstrom": [[1.429, 4.175, 11.953], [4.517, 8.631, 9.87], [0.344, 5.976, 6.181], [9.718, 9.804, 5.37], [3.612, 4.087, 10.112], [4.152, 6.838, 7.868], [7.251, 0.693, 5.254], [6.998, 3.611, 14.474], [0.529, 8.757, 7.488], [6.222, 0.896, 10.809], [0.458, 9.596, 8.86], [3.5, 6.407, 6.441], [4.574, 7.544, 11.072], [6.832, 5.11, 6.731], [0.654, 3.058, 7.913], [5.507, 4.121, 6.6], [6.854, 10.368, 9.734], [9.785, 8.248, 11.166], [7.804, 5.668, 9.095], [6.113, 8.684, 7.874], [1.796, 2.239, 10.177], [5.032, 3.389, 9.68], [6.942, 5.499, 10.47], [4.323, 5.068, 5.984], [0.628, 8.71, 12.021], [2.09, 8.756, 11.32], [2.974, 7.333, 11.353], [5.189, 3.599, 8.108], [0.55, 2.088, 9.189], [5.562, 2.706, 5.728], [6.378, 6.048, 13.787], [8.28, 10.356, 7.457], [6.292, 4.03, 10.464], [6.818, 10.139, 8.14], [4.544, 0.043, 5.338], [2.544, 3.338, 11.079], [3.89, 2.914, 13.68], [5.23, 8.218, 12.434], [9.709, 9.094, 9.765], [5.759, 1.071, 5.891], [3.595, 9.379, 7.488], [2.378, 3.048, 14.379], [5.119, 1.821, 10.069], [9.48, 6.137, 7.111], [9.034, 3.371, 12.439], [8.721, 3.647, 7.461], [3.735, 7.748, 5.479], [1.775, 9.22, 9.789], [0.486, 8.895, 5.854], [9.694, 2.42, 10.016], [7.877, 5.742, 11.759], [1.92, 6.02, 6.659], [4.563, 8.34, 8.292], [7.466, 1.757, 11.362], [1.916, 9.595, 5.409], [5.613, 6.434, 10.593], [0.292, 7.362, 5.285], [4.541, 9.692, 12.831], [5.906, 4.799, 14.697], [8.717, 0.44, 5.986], [3.476, 9.358, 5.86], [0.119, 4.393, 5.702], [10.071, 3.192, 6.696], [9.062, 2.01, 11.449], [9.642, 1.796, 5.984], [0.574, 0.648, 8.484], [5.694, 0.747, 16.411], [3.07, 9.777, 12.145], [4.512, 4.376, 13.968], [8.234, 5.179, 7.598], [8.329, 8.449, 11.883], [5.866, 0.78, 7.487], [6.506, 6.07, 20.998], [4.455, 9.756, 14.448], [4.758, 7.184, 20.707], [4.647, 4.732, 18.156], [6.505, 4.697, 22.47], [5.01, 1.638, 18.222], [1.259, 3.407, 22.098], [6.442, 8.59, 18.375], [3.008, 4.698, 22.469], [6.045, 3.341, 18.749], [8.258, 8.657, 22.094], [1.366, 10.587, 18.266], [1.26, 9.912, 20.512], [2.914, 9.092, 18.098], [8.185, 9.784, 18.408], [3.453, 6.32, 18.833], [3.006, 6.07, 20.996], [3.007, 9.947, 22.47], [10.007, 0.824, 20.994], [10.007, 4.7, 22.471], [3.008, 2.257, 22.525], [6.508, 7.507, 22.523], [3.106, 9.041, 15.983], [1.259, 4.661, 20.514], [9.855, 5.324, 12.368], [1.085, 1.924, 17.576], [5.564, 0.203, 12.109], [9.472, 9.535, 14.2], [0.431, 4.906, 14.095], [8.256, 4.662, 20.515], [8.258, 3.406, 22.098], [2.858, 3.725, 18.418], [10.008, 2.259, 22.522], [3.006, 7.506, 22.521], [4.758, 1.935, 20.708], [10.008, 7.51, 22.522], [8.787, 8.044, 17.521], [8.254, 1.458, 14.095], [6.622, 0.68, 18.902], [8.256, 9.911, 20.51], [1.183, 4.329, 16.53], [7.229, 8.099, 15.111], [1.971, 8.11, 14.702], [3.209, 0.972, 18.914], [8.257, 7.186, 20.707], [9.612, 3.19, 18.787], [4.47, 3.047, 16.775], [4.467, 8.102, 18.716], [5.689, 5.343, 16.24], [8.249, 5.629, 17.077], [0.095, 8.371, 15.268], [6.507, 0.821, 20.998], [0.98, 9.553, 16.588], [6.278, 5.994, 18.783], [10.007, 9.95, 22.464], [1.258, 8.657, 22.094], [4.757, 9.908, 20.513], [1.259, 1.938, 20.707], [6.876, 7.155, 16.945], [7.961, 4.172, 18.422], [4.758, 4.659, 20.512], [6.508, 2.257, 22.524], [6.508, 9.948, 22.469], [4.758, 8.654, 22.096], [9.969, 0.179, 18.916], [8.257, 1.938, 20.706], [3.007, 0.821, 20.998], [0.79, 4.1, 18.535], [1.257, 7.187, 20.706], [2.501, 2.703, 16.482], [10.006, 6.072, 20.998], [4.758, 3.406, 22.096], [3.137, 0.67, 16.113], [10.19, 6.667, 10.978], [4.672, 7.839, 16.714], [9.842, 0.831, 12.157], [7.57, 7.457, 13.412], [0.492, 5.307, 15.59], [3.507, 2.617, 12.152], [4.81, 1.783, 14.245], [9.265, 0.321, 13.482], [7.38, 1.467, 15.822], [7.985, 2.921, 13.562], [1.464, 3.984, 13.529], [10.164, 5.828, 18.806], [4.527, 0.699, 15.269], [9.234, 6.714, 13.747], [-0.008, 6.603, 16.204], [9.546, 6.565, 17.489], [7.814, 2.846, 16.872], [8.367, 0.178, 16.61]]}, "run_times": ["melt and quench of 2 cells with the learned potential PET-MAD, 64 runs (163 atoms): 3,108 to 7,064 s each on 4 vCPUs (AMD EPYC).", "r²SCAN relaxation, 128 runs (163 atoms): 104 to 1,560 s each on 16 vCPUs (AMD EPYC, Intel Xeon).", "HSE06 single point, 4 runs (163 atoms): 369 to 661 s each on 16 vCPUs (AMD EPYC, Intel Xeon)."]}